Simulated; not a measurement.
{"series": "The residual resistivity of RuAl (CsCl type) with Ru on sites of Al", "what_changes": "their number", "about": "These values are gathered from the members' own records, and the series may have further members that aren't given here. A pair of members is compared in the methods that have both. The methods disagree on it if two put it in opposite orders, each by more than any stated margin, and it's otherwise too close to tell if one is within that margin. Signs are counted likewise. A percentage is null where the mean size is within the margin. Agreement between methods doesn't show that they're right.", "quantities": [{"quantity": "the residual resistivity, in µΩ·cm", "methods_and_checks": ["The Kubo–Greenwood formula on plane-wave DFT in VASP, with our own extrapolation from an added scattering rate η to none, in three random supercells of about 200 sites, with their atoms at rest after relaxations by a learned potential and then PBEsol. The cells' scatter leaves a value unsure by several per cent or more, in all the methods alike, so close members' order is unsure. We didn't calculate whether a crystal would hold so much disorder. We compared about 680 of our results with about 3 defects for each 100 sites, in PBEsol, with the dilute limit by another method and program, which they needn't match exactly. In hosts with ample carriers, about 530 defects with no spin gave a median of 0.99 times that limit, with four fifths between 0.78 and 1.22 times, and all between 0.3 and 2.5. Another 70 weak scatterers, whose limit is under 5 µΩ·cm, gave 0.8 to 2.3 times, and 34 that were run with spin 0.2 to 1.9. In semimetals and other hosts with few carriers, 46 gave 0.1 to 3.3 times. That leaves out the cases that we call unresolved and ten whose guests lay in another place, and no larger amount was compared. The functionals share these errors, so their spread is no bound on them. This method narrowly passed its lab check on crystals. r²SCAN (or PBEsol, for three with moments) was off by a factor of 1.32 on average, where our limit for passing is 1.35, against the measured residual resistivities of 21 crystals with 2 to 26% of vacancies or solutes. It gave 0.6 to 1.3 times the measured value, but 3.5 times for one nitride whose perfect crystal is unstable. It put in the right order all ten pairs that differ only in amount, and whose measured values differ by over 20%. None had interstitials or exchanged atoms, and none was of NiAl, TiN, Ru, Mo, Rh or Ir."], "members": [{"member": "2.8 for each 100 of all its sites, which is 6% of its Al sites", "note": "Its moments began parallel, and its electrons' spins never flip. Unaligned moments or spin–orbit coupling could raise the value. r²SCAN tends to overestimate metals' moments.", "PBEsol": 19.8, "r²SCAN": 19.0, "LDA": 21.2}, {"member": "6.1 for each 100 of all its sites, which is 12% of its Al sites", "note": "Its moments began parallel, and its electrons' spins never flip. Unaligned moments or spin–orbit coupling could raise the value. r²SCAN tends to overestimate metals' moments. ", "PBEsol": 46.9, "r²SCAN": 45.5, "LDA": 48.9}, {"member": "11.8 for each 100 of all its sites, which is 24% of its Al sites", "note": "Its moments began parallel, and its electrons' spins never flip. Unaligned moments or spin–orbit coupling could raise the value. r²SCAN tends to overestimate metals' moments. ", "PBEsol": 133.0, "r²SCAN": 140.0, "LDA": 131.0}], "agreement": {"margin": 2.0, "all methods": {"on_each_member's_sign": {"agree": 3, "disagree": 0}, "on_each_pair's_order": {"agree": 3, "disagree": 0}}, "r²SCAN against PBEsol": {"on_each_member's_sign": {"agree": 3, "disagree": 0}, "on_each_pair's_order": {"agree": 3, "disagree": 0}, "mean_difference": 1.6, "mean_absolute_difference_as_percent_of_the_mean_size": 4.6, "mean_absolute_difference_in_changes_between_members_as_percent_of_their_mean_size": 7.4}, "LDA against PBEsol": {"on_each_member's_sign": {"agree": 3, "disagree": 0}, "on_each_pair's_order": {"agree": 3, "disagree": 0}, "mean_difference": 0.467, "mean_absolute_difference_as_percent_of_the_mean_size": 2.7, "mean_absolute_difference_in_changes_between_members_as_percent_of_their_mean_size": 3.5}}}]}